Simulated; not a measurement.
{"formula": "Cs3NaNp2O9", "space_group": "P-3m1", "property": "effective masses", "method": {"name": "r²SCAN without spin–orbit coupling or phonons, as the bare bands' conductivity masses, averaged over each edge's carriers at 300 K", "program": "The DFT code and BoltzTraP2 26.3.1"}, "notes": ["A carrier's mass is the harmonic mean over directions.", "The distance to the next band is the least at one k-point, among the states within 0.1 eV of the edge.", "A density-of-states mass gives the effective density of states at 300 K, and can lie under the conductivity mass where a band isn't parabolic.", "Values are capped at 50 mₑ. A heavier mass is only rough, and the interpolation's noise can make it far too light.", "In reality an actinide's 5f bands are much changed by spin–orbit coupling and by correlation, which are left out, so the figures for any edge that is made of them are only a rough guide.", "The remaining notes are on the crystal's structure and ground state.", "Where empty 5f levels set the gap, that in r²SCAN can be far narrower than a hybrid functional's, and we haven't tested it against measurement.", "With spin–orbit coupling a gap in r²SCAN is usually too narrow, so it needn't be nearer the real one than the gap without."], "caution": "Some of these results are doubtful; see the notes after them.", "structure": {"cell": {"a": 6.277, "c": 7.759}, "sites": [["Cs", "1a", 0, 0, 0], ["Cs", "2d", "1/3", "2/3", 0.3513], ["Na", "1b", 0, 0, 0.5], ["Np", "2d", "1/3", "2/3", 0.8478], ["O", "3e", 0.5, 0, 0], ["O", "6i", 0.1888, 0.8112, 0.704]], "relaxed_in": "r²SCAN", "starting_structure": "a calculated one from the Alexandria database"}, "values": {"electron_mass_mₑ": "over 50", "electron_masses_by_direction_mₑ": {"in the ab plane": "over 50", "along c": "over 50"}, "electron_density_of_states_mass_mₑ": 34, "effective_density_of_conduction_states_at_300_K_per_cm3": 5e+21, "conduction_bottom_at": "A", "distance_to_the_next_conduction_band_eV": 0.0, "hole_mass_mₑ": 3.3, "hole_masses_by_direction_mₑ": {"in the ab plane": 3.0, "along c": 4.4}, "hole_density_of_states_mass_mₑ": 6.8, "effective_density_of_valence_states_at_300_K_per_cm3": 4.4e+20, "valence_top_at": "A", "distance_to_the_next_valence_band_eV": 0.0}, "ground_state": {"method": "r²SCAN", "program": "dft", "energy_above_hull_meV_per_atom": 85, "magnetic_order": "none"}, "notes_on_the_results": {"notes": ["Electrons, whose edge lies at A: 250 mₑ in the ab plane and 86 along c, with a harmonic mean of 150. Their density-of-states mass, with all bands and valleys, is 33.9 mₑ. At the edge's own wavevector, the next band lies 0.03 eV higher. Among the states within 0.1 eV of the edge, that vertical distance falls to zero.", "Two bands meet at the valence top, to within 5 meV.", "The gap of these bands, 1.15 eV, is well under HSE06's with spin–orbit coupling, 2.09, so their edges may be other states than the real ones, or have other shapes."], "on_the_method": {"known_error": "We have no test on bands as narrow as its electrons' and holes', whose masses depend strongly on the functional, and whose real carriers often hop as small polarons."}}, "run_times": {"this_property": ["r²SCAN single point with band energies (15 atoms, 36 k-points, bands at 31 k-points): 21 s on 4 vCPUs (Intel Xeon).", "r²SCAN single point with band energies, 4 runs (15 atoms, 36 k-points): from 10 s (bands at 98 k-points) to 38 s (bands at 320 k-points) on 16 vCPUs (Intel Xeon), summing to 96 s.", "BoltzTraP2, band interpolation and Boltzmann transport (15 atoms, 8 bands, 298 irreducible k-points): 4 s on 4 vCPUs (AMD EPYC).", "Together these used 27 vCPU-minutes."]}}